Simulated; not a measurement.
{"step": "PtF6* + Zn* → PtF5* + ZnF*", "face": "Pt(111)", "about": "Part of a network of reactions for the thermal atomic layer deposition of Pt on itself. The slab was cut from the crystal at rev-vdW-DF2's lattice (a = 3.954 Å), and is 6.8 Å thick, with its lowest 50% of atoms held. In rev-vdW-DF2's tests of this slab with Cl, CO and an adatom, a finer k-mesh than the energies' moved an energy of adsorption by up to 0.02 eV (1.5%), a wider cell (where the site was the same) by 0.03 eV (1.7%), and more held layers by 0.04 eV (2.7%), where the percentages are of those energies' mean size.", "method": "Plane-wave PAW DFT in our DFT code. rev-vdW-DF2 made the structures and vibrations, from starts that learned potentials proposed, and r²SCAN+rVV10, optB88-vdW and RPBE are single points on those structures. optB88-vdW is close kin to rev-vdW-DF2, so their agreement shows little, and RPBE has no dispersion, so it binds large fragments too weakly. A star marks what is adsorbed. Each fragment is alone in its cell on a clean face, where a film that grows is crowded and rough. Energies are electronic, with no zero-point energy unless they say so. The slab is Pt76, with its lowest 38 atoms held, in a cell of 1.29 nm² by 25 Å, with a dipole correction. Its k-mesh is 2×2 shifted for structures and 3×3 shifted for energies, which are extrapolated from a Gaussian smearing of 0.2 eV. Each energy had a search for lower electronic states. rev-vdW-DF2's also tested for a magnet, and the other methods have spin only where it found one. Wavenumbers are with the slab held still, so by the reduced mass the stretch of a bond to one of its atoms is too low, by up to about half where that atom is much the lighter. Reactants and products are each at their lowest found, and apart, from runs that aren't among those timed here. For a metal complex that any cycle doses, a whole silane, H2, O2, O3 and N2O, that is only among the forms in which it lands from the gas. Atoms count as bonded within 1.22 times the sum of their covalent radii plus 0.1 Å, and hollows of different stacking aren't told apart.", "search": "The learned potential PET-MAD began 18 scans and 40 guesses with the bonds half made, and refined the lowest. Another learned potential climbed from 32 copies of the lowest tops. DFT tried 2 of the lowest paths, and a lower one may exist. Moves between sites and conformers are taken to be faster than the step. One calculator jumped between all these structures, which is the likely cause of any warning on its trajectory's energy.", "known_errors": ["Against 15 barriers of small molecules on Ru, Rh, Ir and NiAl, derived from measurements (three are those of functionals that match molecular beams, one of them RPBE), the mean absolute error was 0.41 eV (46% of the mean size) in rev-vdW-DF2, 0.50 (55%) in r²SCAN+rVV10, 0.35 (39%) in optB88-vdW and 0.16 (18%) in RPBE. On average rev-vdW-DF2 put the 7 from the gas 0.56 eV (77%) too low, the 5 splittings on the surface 0.29 eV (31%) too low and the 3 recombinations 0.28 eV (22%) too high. In rev-vdW-DF2, 29 differences between them of over 0.2 eV (0.87 on average) were 58% off, and 86% had the right sign. So rev-vdW-DF2 missed our pass mark (0.2 eV and 25%, with differences under 50% off and 85% right in sign). RPBE met it. Trends between faces are barely tested. No measured case had a halogen, a precursor or a large ligand, or was on Mo or a silicide.", "In all 26 whole reactions that were checked against tabulated enthalpies (of metal halides, carbonyls and RuO₄), all four methods put the way from the gaseous precursor to the film too far uphill, by a mean 1.6 to 1.9 eV a molecule (47% to 57% of the mean size). Their spread doesn't show this error, and how it's shared among the steps is unknown.", "A random 162 steps were searched again on PET-MAD alone, about three times as hard and from another seed. In rev-vdW-DF2 its top was over 0.1 eV lower (about 14% of a typical barrier) in 24, and that much higher in 11. Only 10 of the lower ones were converged saddles that lead to the products, and those were at most 0.5 eV lower.", "As a test of the program alone, VASP made r²SCAN+rVV10 single points on the same structures for 1099 steps of smaller fragments without spin. Its barriers differed from our DFT code's by a mean 0.004 eV (0.6% of their mean size), and by at most 0.03."], "outcome": "In DFT a rough band between a minimum of the reactants and one of the products showed no saddle above both, so the top is the highest minimum on it.", "top_above_the_reactants_eV": {"rev-vdW-DF2": -0.28, "r²SCAN+rVV10": -0.28, "optB88-vdW": -0.3, "RPBE": -0.28, "range": "0.02 eV, 7% of their mean size (0.02 eV without RPBE)"}, "reaction_energy_eV": {"rev-vdW-DF2": -1.43, "r²SCAN+rVV10": -1.53, "optB88-vdW": -1.43, "RPBE": -1.4, "range": "0.13 eV, 9% of their mean size (0.10 eV without RPBE)", "signs": "agree"}, "rates": {"about": "By transition-state theory, at kT/h over the highest in free energy of the top and the two sides, with no tunnelling, diffusion or count of equivalent paths. Where two fragments meet, a constant is per site, and is to be multiplied by both coverages. The adsorbate's atoms vibrate harmonically on a rigid slab, with imaginary modes and those under 50 cm⁻¹ raised to that, which understates the entropy of what is loosely bound.", "°C": [200, 300, 400], "forward": "In every method its free energy only falls, so it's at the theory's ceiling of kT/h, about 1e13 per s.", "backward": {"rev-vdW-DF2_zero_point_change_to_the_top_eV": 0.03, "rev-vdW-DF2_prefactor_over_the_top_at_300_°C_per_s": "1.1e+12", "log10_rate_constant_per_s": {"rev-vdW-DF2": [-3.6, -0.9, 1.1], "r²SCAN+rVV10": [-4.8, -1.8, 0.3], "optB88-vdW": [-3.7, -0.9, 1.0], "RPBE": [-3.3, -0.6, 1.3], "range": [1.5, 1.2, 1.0], "range_without_RPBE": [1.2, 0.9, 0.8]}}}, "in_rev-vdW-DF2": {"apart": {"PtF6*": "F to 1 Pt (×3)", "Zn*": "Zn to 3 Pt", "PtF5*": "Pt to 1 Pt; F to 1 Pt (×2)", "ZnF*": "Zn to 3 Pt"}, "along_the_path": {"before": {"eV_against_the_top_on_the_structures_mesh": 0.0, "parting_Pt1–F7_Å": 2.02, "forming_F7–Zn8_Å": 4.08, "bonded": "F to 1 Pt (×3); Zn to 3 Pt"}, "top": {"eV_against_the_top_on_the_structures_mesh": 0.0, "parting_Pt1–F7_Å": 2.02, "forming_F7–Zn8_Å": 4.08, "bonded": "F to 1 Pt (×3); Zn to 3 Pt"}, "after": {"eV_against_the_top_on_the_structures_mesh": -1.74, "parting_Pt1–F7_Å": 4.85, "forming_F7–Zn8_Å": 1.91, "bonded": "Pt to 1 Pt; F to 1 Pt (×3); Zn to 2 Pt"}}, "at_the_top": {"bonds_to_the_slab_Å": {"F3–Pt(s)": [2.14], "F5–Pt(s)": [2.17], "F7–Pt(s)": [2.14], "Zn8–Pt(s)": [2.51, 2.57, 2.57]}, "own_bonds_Å": {"Pt1–F2": 1.9, "Pt1–F3": 2.02, "Pt1–F4": 1.92, "Pt1–F5": 2.02, "Pt1–F6": 1.9, "Pt1–F7": 2.02}, "bader_charge_e": -0.63, "bader_charges_e": {"Pt1": 1.94, "F2": -0.5, "F3": -0.56, "F4": -0.52, "F5": -0.55, "F6": -0.5, "F7": -0.56, "Zn8": 0.62}, "work_function_eV": {"clean": 5.95, "with_it": 7.34}, "d_band_centre_of_the_bonded_atoms_when_clean_eV": -2.18, "largest_move_of_a_slab_atom_Å": 0.07, "wavenumbers_cm-1": "30 35 54 74 79 87 99 104 175 177 180 211 213 218 219 309 326 333 432 447 454 590 613 615", "structure_Å": "Pt1 0.00 0.00 3.26; F2 1.55 0.22 4.34; F3 -1.66 -0.24 2.13; F4 -0.99 1.33 4.22; F5 1.02 -1.38 2.19; F6 -0.65 -1.42 4.34; F7 0.70 1.52 2.13; Zn8 -2.74 3.70 1.96; Pt(s) -1.58 -0.30 -0.01; Pt(s) 1.05 -1.41 0.03; Pt(s) 0.75 1.44 -0.01; Pt(s) -1.84 2.49 -0.03; Pt(s) -2.16 5.33 0.06; Pt(s) -4.46 3.61 0.06"}}, "notes": ["PtF6* is taken as it lands from the gas, with no full bond from its Pt to the slab. A form with one may be much lower, and may be the one in which it lands on another face.", "Another path has a saddle in rev-vdW-DF2, at +0.15 eV from this top.", "In rev-vdW-DF2, r²SCAN+rVV10, optB88-vdW, RPBE the top lies below the reactants or the products, so the barrier is only the rise to the higher of those."], "notes_on_the_results": {"doubts": ["The minimum just after the top lies 0.59 eV below the products apart, so the way back from there is that much higher.", "The minimum just before the top, with the reactants side by side, lies 0.27 eV below them apart, so the barrier from there is that much higher."]}, "run_times": ["a search for a fragment's poses with the learned potential PET-MAD (83 atoms): 979 s on 16 vCPUs (Intel Xeon).", "a search for a step's saddles with the learned potential PET-MAD (84 atoms): 2,239 s on 16 vCPUs (AMD EPYC).", "rev-vdW-DF2 search for a saddle and its ends in our DFT code, with the learned potential PET-MAD choosing the steps (84 atoms): 4,968 s on 16 vCPUs (AMD EPYC).", "rev-vdW-DF2 relaxation of a slab in our DFT code (76 atoms): 85 s on 16 vCPUs (Intel Xeon).", "rev-vdW-DF2 single point on a slab in our DFT code, with a search for lower electronic states, 3 runs (76 to 84 atoms): 26 to 567 s each on 16 vCPUs (AMD EPYC).", "r²SCAN+rVV10 single point on a slab in our DFT code, with a search for lower electronic states, 2 runs (76 to 84 atoms): 201 to 336 s each on 16 vCPUs (AMD EPYC, Intel Xeon).", "optB88-vdW single point on a slab in our DFT code, with a search for lower electronic states, 2 runs (76 to 84 atoms): 90 to 106 s each on 16 vCPUs (AMD EPYC).", "RPBE single point on a slab in our DFT code, with a search for lower electronic states, 2 runs (76 to 84 atoms): 69 to 88 s each on 16 vCPUs (AMD EPYC, Intel Xeon).", "searches for saddles and their ends with a learned potential, and not DFT (84 atoms): 5 s on one shared H100.", "rev-vdW-DF2 force constants of an adsorbate by finite differences in our DFT code, 2 runs (84 atoms): 618 to 861 s each on 16 vCPUs (Intel Xeon)."]}